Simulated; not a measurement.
{"formula": "YbIr6Si4", "space_group": "P-6m2", "property": "Mössbauer parameters", "of": {"nucleus": "193Ir"}, "method": {"name": "r²SCAN", "program": "dft", "known_error": "These runs use the DFT code's usual PAW data, as the ground state did."}, "notes": ["The hyperfine field rests on the calculated magnetic order, leaves out its orbital and dipolar parts, which can be as large, and isn't given as a value. It has hardly been tested at this nucleus, and may be several times off.", "Spin–orbit coupling is left out, which can move the gradients at and beside Yb and Ir. In our tests it moved some heavy elements' by next to nothing, and Bi's in Bi₂Se₃ by over half.", "The gradients are those of the magnetic state, whose order, uneven filling of the orbitals or slight distortion can give a site a gradient or an asymmetry that the structure's symmetry forbids.", "A range runs over a site's atoms, which the magnetic state makes differ.", "The remaining notes are on the crystal's structure and ground state.", "r²SCAN binds trivalent Yb too weakly, by about 0.6 eV for each Yb atom beyond its usual error, and divalent YbCl₂ by 0.4, in our tests against measurement. It also puts Yb's filled 4f levels too high, which narrows the gap of a compound of divalent Yb or closes it.", "r²SCAN can give a metal moments that are too large, or that the real one lacks, and can choose the wrong order."], "caution": "The crystal's structure or ground state is in some doubt; see the notes after the results.", "values": {"sites": {"Ir1": {"isomer_shift_mm_per_s": -0.61, "quadrupole_splitting_mm_per_s": 2.32, "Vzz_1e21_V_per_m2": 15.0, "asymmetry": 0.17, "Vzz_axis": "at right angles to c", "contact_hyperfine_field_T": null}, "Ir2": {"isomer_shift_mm_per_s": -0.38, "quadrupole_splitting_mm_per_s": 1.59, "Vzz_1e21_V_per_m2": 9.48, "asymmetry": {"from": 0.69, "to": 0.76}, "Vzz_axis": "along c", "contact_hyperfine_field_T": null}}, "mean_isomer_shift_mm_per_s": -0.5}, "structure": {"cell": {"a": 6.997, "c": 3.792}, "sites": [["Yb", "1a", 0, 0, 0], ["Ir", "3j", 0.5332, 0.4668, 0], ["Ir", "3k", 0.1983, 0.8017, 0.5], ["Si", "1c", "1/3", "2/3", 0], ["Si", "3k", 0.8045, 0.1955, 0.5]], "relaxed_in": "r²SCAN", "starting_structure": "a guess, made by putting other elements into another crystal's structure, and relaxing or resizing it with learned potentials"}, "ground_state": {"method": "r²SCAN", "program": "dft", "energy_above_hull_meV_per_atom": 0, "magnetic_order": "antiferromagnetic"}, "notes_on_the_results": {"notes": ["The parameters are for atoms at rest. Velocities are for the γ ray of 73 keV. The splitting has the sign of eQVzz, for the ground level's tabulated quadrupole moment Q of +751 mb (Stone, IAEA, INDC(NDS)-0833, 2021). A site's number counts its element's sites in the structure's order.", "At Ir1 the calculation gives a contact hyperfine field of size 0.1 T.", "At Ir2 the calculation gives a contact hyperfine field of size 1.1 to 1.3 T.", "The isomer shift is against Ir metal, from the density at the nucleus by a straight line that is fitted to the measured shifts of 7 sites. So few sites make the known error itself unsure, and five of them are complex ions, which we calculated in salts of our own choice.", "The remaining notes are on the crystal's structure and ground state.", "Spin–orbit coupling takes the ground state's density of states at the Fermi level from 0.67 to 0.87 per eV per atom. So large a change may come from a sharp peak, and is then unreliable.", "Spin–orbit coupling takes the ground state's largest spin moment from 0.41 to 0.28 μB."]}, "run_times": {"this_property": ["r²SCAN single point with electric field gradients (22 atoms, 616 k-points, spin-polarised): 2.2 min on 16 vCPUs (Intel Xeon).", "r²SCAN single point with electric field gradients on a coarser k-mesh as a check (22 atoms, 270 k-points, spin-polarised): 84 s on 16 vCPUs (Intel Xeon).", "Together these used 58 vCPU-minutes."]}}